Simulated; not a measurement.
{"formula": "Ba2Cu2Sn", "space_group": "C2/c", "property": "electric field gradients and quadrupole couplings", "method": {"name": "r²SCAN", "program": "dft", "known_error": "In our tests on 74 crystals, 83 quadrupole couplings of various elements lay typically 10% from the measured ones, and within 25% four times in five, though small ones can be far off."}, "notes": ["The gradients are for atoms at rest. Vzz is the tensor's principal value of largest size. A coupling is the size of eQVzz/h, for the isotope's tabulated quadrupole moment Q (Stone, IAEA, INDC(NDS)-0833, 2021).", "Spin–orbit coupling is left out, which can move the gradients at and beside Sn. In our tests it moved some heavy elements' by next to nothing, and Bi's in Bi₂Se₃ by over half."], "caution": "Some of these results are doubtful; see the notes after them.", "values": {"sites": {"Ba": {"Vzz_1e21_V_per_m2": 8.4, "asymmetry": 0.47, "isotope": "137Ba", "quadrupole_coupling_size_MHz": 47.9, "highest_NQR_line_MHz": 24.8}, "Cu": {"Vzz_1e21_V_per_m2": 9.01, "asymmetry": 0.41, "Vzz_axis": "at 89° to its shortest bond (to Cu)", "isotope": "63Cu", "quadrupole_coupling_size_MHz": 47.9, "highest_NQR_line_MHz": 24.6}, "Sn": {"Vzz_1e21_V_per_m2": 8.03, "asymmetry": 0.31}}}, "structure": {"cell": {"a": 10.571, "b": 6.198, "c": 8.84, "beta": 105.59}, "sites": [["Ba", "8f", 0.1462, 0.1468, 0.1469], ["Cu", "8f", 0.1469, 0.3611, 0.4897], ["Sn", "4e", 0, 0.6363, 0.25]], "relaxed_in": "r²SCAN", "starting_structure": "a guess, made by putting other elements into a known structure and scaling its cell"}, "ground_state": {"method": "r²SCAN", "program": "dft", "energy_above_hull_meV_per_atom": 169, "magnetic_order": "none"}, "notes_on_the_results": {"notes": ["By Löwdin's projections, Cu's d orbitals hold 9.79 electrons, and dxy + dx²−y² − (dxz + dyz)/2 − dz² is +0.01, with z along the axis of Vzz. These counts move charge from anions to cations, so they compare only between sites with like neighbours, and to about 0.03 electron. A positive imbalance makes Vzz more positive, but uneven p orbitals, which aren't counted, often outweigh it.", "At Ba and Sn, a coarser mesh of k-points may change the gradient by up to a quarter, or by 0.04 × 10²¹ V/m² where it is small.", "The remaining notes are on the crystal's structure and ground state.", "The ground state's bands, in r²SCAN, touch or overlap only slightly, and that functional can close a real gap."]}, "run_times": {"this_property": ["r²SCAN single point with electric field gradients, 2 runs (10 atoms): 21 s (672 k-points) and 43 s (1,568 k-points) on 16 vCPUs (AMD EPYC).", "r²SCAN single point (10 atoms, 320 k-points): 21 s on 16 vCPUs (AMD EPYC).", "Together these used 23 vCPU-minutes."]}}